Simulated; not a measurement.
{"formula": "NaFeO2", "space_group": "P4_12_12", "property": "piezoelectric response", "method": {"name": "r²SCAN+U (U = 2.5 eV on Fe), from the Berry phases and stresses of strained cells, the Born charges and the vibrations at Γ, at 0 K, with those charges from Berry phases, and with the electronic permittivity in HSE06, in its magnetic order", "program": "dft", "known_error": "In our tests of r²SCAN on three crystals like wurtzite, d₃₃ was 2 to 20% from the measured one, and a soft crystal's coefficients, or those whose electrons' and atoms' parts largely cancel, can be much further off; none of those tests was on a magnet."}, "notes": ["Perturbation theory here doesn't take r²SCAN with spin, so the electronic permittivity, on which k² and g rest in part, is HSE06's. In our tests HSE06's electronic permittivity was 5% below the measured one in MnO, and 7 to 25% below PBEsol+U's in four oxides.", "The coefficients are the independent ones of one domain, in Voigt's notation, with x along a and y in the plane of a and b. e is for a held strain, and d for a free crystal. Both change sign in the inverted crystal.", "The remaining notes are on the crystal's structure and ground state.", "A real form can lie above another if it is made at high pressure or temperature. DFT can also misrank two forms, as r²SCAN puts rutile above anatase, and hcp Co above bcc.", "In our tests on oxides, the gap in r²SCAN with a U missed measured ones by 0.5 eV on average, and was about as often too wide as too narrow.", "r²SCAN+U can choose the wrong magnetic order, or give one to a crystal that really has none."], "caution": "Some of these results are doubtful; see the notes after them.", "values": {"largest_longitudinal_e_C_per_m2": 0.0, "largest_longitudinal_d_pC_per_N": 0.0, "largest_shear_d_pC_per_N": 0.5, "size_of_hydrostatic_d_pC_per_N": 0.0, "largest_longitudinal_g_mV_m_per_N": 0.0, "largest_thickness_coupling_k2_percent": 0.0, "largest_shear_thickness_coupling_k2_percent": 0.0, "largest_clamped_film_e31f_C_per_m2": 0.02, "largest_harvesting_figure_GPa": 0.01, "e_C_per_m2": {"e14": 0.02}, "d_pC_per_N": {"d14": 0.5}, "elastic_constants_GPa": {"C11": 75.0, "C12": 58.2, "C13": 76.4, "C33": 136, "C44": 37.6, "C66": 31.6}}, "structure": {"cell": {"a": 5.562, "c": 7.185}, "sites": [["Na", "4a", 0.198, 0.198, 0], ["Fe", "4a", 0.8141, 0.8141, 0], ["O", "8b", 0.1464, 0.7783, 0.9636]], "relaxed_in": "r²SCAN+U (U = 2.5 eV on Fe)", "starting_structure": "a calculated one from the Materials Project"}, "ground_state": {"method": "r²SCAN+U", "program": "dft", "energy_above_hull_meV_per_atom": 10, "magnetic_order": "antiferromagnetic"}, "notes_on_the_results": {"notes": ["Its symmetry allows a shear response alone, and no longitudinal one. Of e₁₄, +0.05 comes from the electrons with the atoms held, and −0.03 from the atoms' shifts.", "A plate's most nearly longitudinal thickness vibration has a coupling k² of under 0.1%, however the plate is cut. A shear thickness vibration's k² is under 0.1% in any cut.", "In a film that its substrate holds in the plane, the transverse coefficient e₃₁,f, which is the charge on its faces for a stretch in the plane, is up to 0.02 C/m² in size, with the film's normal along (x, y, z) = (0.42, 0.89, 0.15). The harvesting figure e₃₁,f²/ε is under 0.1 GPa.", "The largest shear coefficient of any cut is 0.5 pC/N in size, with the field along any direction normal to c, and the shear in the plane normal to the field. The crystal isn't polar, so an equal pressure on all sides gives no polarisation.", "No total e here reaches 0.1 C/m², and two programs' values can differ by 0.02 C/m², so e and the figures that follow from it are rough.", "For comparison, the crystal was relaxed again and calculated wholly in PBEsol, with a U of 3.5 eV on Fe. Its volume there is the same. Its gap on the k-mesh is then 2.84 eV. That gives a largest longitudinal e of 0.00 C/m² and d of 0.0 pC/N. That relaxation, and any run in PBEsol with phonons or Berry phases, count in this record's times, but not in its values.", "The remaining notes are on the crystal's structure and ground state.", "The crystal lies 10 meV per atom above another structure of this formula, one from the Materials Project in space group R-3m."]}, "run_times": {"this_property": ["r²SCAN+U finite-difference Γ-point phonons with their ground state (16 atoms, 36 k-points, spin-polarised): 1.7 min on 16 vCPUs (AMD EPYC).", "r²SCAN+U single point with Berry-phase polarisation, 4 runs (16 atoms, spin-polarised): from 22 s to 62 s (both of those: 100 k-points) on 4 vCPUs, summing to 2.4 min.", "r²SCAN+U single point with Berry-phase polarisation, 14 runs (16 atoms, spin-polarised): from 9 s (4×4×4 k-mesh) to 37 s (100 k-points) on 16 vCPUs, summing to 4.4 min.", "HSE06 single point (16 atoms, 18 k-points, spin-polarised): 52 s on 16 vCPUs (Intel Xeon).", "HSE06 DFPT permittivity and Born charges with their ground state (16 atoms, 18 k-points, further k-points of its own for the field's response, spin-polarised): 11 min on 16 vCPUs (Intel Xeon).", "PBEsol+U single point, 2 runs (16 atoms, spin-polarised): 11 s (36 k-points) and 27 s (192 k-points) on 4 vCPUs (AMD EPYC).", "PBEsol+U relaxation (16 atoms, 36 k-points, spin-polarised, 5 steps): 23 s on 4 vCPUs (AMD EPYC).", "PBEsol+U single point with band energies, 2 runs (16 atoms, 192 k-points, spin-polarised): 15 s (bands at 20 k-points) and 19 s (bands at 55 k-points) on 16 vCPUs (AMD EPYC).", "PBEsol+U single point with band energies (16 atoms, 192 k-points, bands at 10 k-points, spin-polarised): 36 s on 4 vCPUs (AMD EPYC).", "PBEsol+U DFPT Γ-point phonons, permittivity and Born charges with their ground state (16 atoms, 64 k-points, further k-points of its own for the field's response, spin-polarised): 3.0 min on 16 vCPUs (Intel Xeon).", "PBEsol+U single point with Berry-phase polarisation, 3 runs (16 atoms, 100 k-points, spin-polarised): 14 to 15 s each on 4 vCPUs (AMD EPYC), summing to 44 s.", "PBEsol+U single point with Berry-phase polarisation, 2 runs (16 atoms, 100 k-points, spin-polarised): 17 to 18 s each on 16 vCPUs.", "Together these used 6.2 vCPU-hours."]}}